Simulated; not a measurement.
{"formula": "MnSe", "space_group": "Amm2", "property": "orbital make-up of the electronic states", "method": {"name": "r²SCAN, with Löwdin's projections of the states", "program": "our DFT code", "known_error": "In our tests on 61 crystals, our DFT code and VASP agreed within 0.05 eV on a centre and 1 point on a share nine times in ten, but another choice of orbitals often changes a share by 10 to 60% of itself, and typically moves a centre by 0.1 eV, or by 0.3 for an early metal's d and 0.7 for a metal's p."}, "notes": ["Our DFT code projects the states on free atoms' orbitals, made orthogonal by Löwdin's method, and our own script averages over energy, so counts and shares are approximate.", "A shell's centre is the mean energy of the middle 80% of its filled states, over all its element's atoms, and its marks are the means around their 10% and 90% points. Its count includes its share of the bonds, so a formally empty shell has one too.", "Energies are from the valence-band top, and states are counted down to −12 eV, or −17 for Se 4p. A shell may have gaps between its marks, so its centre is a mean and needn't be a level. Weight in a distant band can pull a mark far out, and the centre too.", "The shares of the highest filled and the lowest empty state are means over any states that are degenerate with them. Those within 0.3 eV can differ, since a flatter band nearby can outweigh that state.", "The rest of the states lies in shells that aren't named, such as most elements' outer s, or in no orbital, as between the atoms. Most metals' empty p shells aren't projected on, so their neighbours' counts and shares take in part of that weight.", "These states are calculated without spin–orbit coupling, which would split Se 4p.", "The remaining notes are on the crystal's structure and ground state.", "The competing phase MnSe in space group F-43m has its ions in tetrahedra, and isn't the usual form, which is rock salt.", "r²SCAN can choose the wrong magnetic order, or give one to a crystal that really has none."], "caution": "The crystal's structure or ground state is in some doubt; see the notes after the results.", "structure": {"cell": {"a": 3.775, "b": 11.576, "c": 6.54}, "sites": [["Mn", "2a", 0, 0, 0], ["Mn", "4e", 0.5, 0.2047, 0.0919], ["Se", "2b", 0.5, 0, 0.2523], ["Se", "4d", 0, 0.1849, 0.8098]], "relaxed_in": "r²SCAN", "starting_structure": "a calculated one from the Alexandria database"}, "values": {"filled_shells": {"Mn 3d": {"electrons_per_atom": 5.4, "centre_eV": -3.18, "lower_mark_eV": -4.5, "upper_mark_eV": -1.3}, "Se 4p": {"electrons_per_atom": 5.0, "centre_eV": -3.11, "lower_mark_eV": -5.2, "upper_mark_eV": -0.9}}, "shares_within_0.3_eV_of_the_valence_band_top_percent": {"Se 4p": 60, "Mn 3d": 37, "the rest": 3}, "shares_within_0.3_eV_of_the_conduction_band_bottom_percent": {"Mn 3d": 73, "Se 4p": 4, "the rest": 23}, "shares_of_the_highest_filled_state_percent": {"Se 4p": 60, "Mn 3d": 38, "the rest": 2}, "shares_of_the_lowest_empty_state_percent": {"Mn 3d": 75, "Se 4p": 3, "the rest": 22}}, "ground_state": {"method": "r²SCAN", "program": "our DFT code", "energy_above_hull_meV_per_atom": 114, "magnetic_order": "antiferromagnetic"}, "notes_on_the_results": {"notes": ["The remaining notes are on the crystal's structure and ground state.", "The crystal lies 114 meV per atom above another structure of this formula, a measured one (COD 1010117) in space group F-43m.", "Another structure of this formula, a measured one (COD 1541251) in space group Fm-3m, lies 74 meV per atom below the crystal.", "Without a U, the gap in r²SCAN of a compound with moments on an open d shell can be several times too narrow."]}, "run_times": {"this_property": ["Our DFT code, r²SCAN single point with density of states (12 atoms, 84 k-points, 675-point k-mesh for the density of states, spin-polarised): 1.7 min on 16 vCPUs (Intel Xeon)."]}}